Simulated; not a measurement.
{"formula": "PbLa2F8", "space_group": "C2/m", "property": "relaxed structure and formation energy", "method": {"name": "r²SCAN", "program": "dft", "known_error": "On oxides and halides in our tests, it missed measured formation enthalpies by 0.07 eV per atom and volumes by 1% on average. Its competing phases and elements may have used any of our builds. Put on one zero, their energies agreed within 0.13 meV per atom in nine of ten, but about one magnetic run in fifty ended in another state."}, "notes": ["The values with spin–orbit coupling rest on a further run, with no atom moved. All the others leave it out. In our tests on four compounds of Pb, formation energies lay 0.12 eV per atom below measured enthalpies on average without the coupling, and 0.03 below with it.", "The hull is built from a list of measured and predicted phases of these elements, in the same method. Most of those were relaxed by a learned potential and then loosely by DFT, which in a few left the potential's cell as it was.", "Without spin–orbit coupling, which lowers free atoms of Tl, Pb, Bi and Po, the cohesive energy is too high.", "A label such as F1 counts that element's sites, in the structure's order.", "The formation energy is relative to fcc Pb, double hcp La and F₂ molecules.", "Our list of phases has no other structure of this formula, so none was compared.", "The relaxed crystal is itself among the listed phases, one from the Materials Project.", "Without spin–orbit coupling, the gap in r²SCAN of a halide of Tl or Pb is typically about 10% too narrow.", "With spin–orbit coupling a gap in r²SCAN is usually too narrow, so it needn't be nearer the real one than the gap without."], "values": {"formation_energy_eV_per_atom": -3.953, "energy_above_hull_meV_per_atom": 22, "cohesive_energy_eV_per_atom": 5.56, "band_gap_eV": 5.91, "gap_is_direct": false, "least_direct_gap_eV": 5.99, "density_g_per_cm3": 6.65, "volume_Å3_per_atom": 14.45, "magnetic_order": "none", "formation_energy_with_spin_orbit_eV_per_atom": -3.918, "band_gap_with_spin_orbit_eV": 5.39, "least_direct_gap_with_spin_orbit_eV": 5.39, "dimensions_of_bonding": 3, "is_polar": false, "nearest_neighbours_Å": {"La–F": 2.38, "Pb–F": 2.52}, "neighbours": {"Pb": "8 F (2 at 2.52, 4 at 2.53 and 2 at 2.66 Å) [distorted PbF₈ cube]", "La": "9 F at 2.38 to 2.64 Å [1 more F at 3.06 Å]", "F1": "2 La at 2.40 Å and 1 Pb at 2.52 Å", "F2": "3 La (1 at 2.45 and 2 at 2.59 Å) and 1 Pb at 2.66 Å", "F3": "3 La (1 at 2.38 and 2 at 2.64 Å)", "F4": "1 La at 2.38 Å and 2 Pb at 2.53 Å"}, "lowest_mixture_of_other_formulas": [{"formula": "LaF3", "space_group": "P-3c1", "share_of_atoms": 0.727, "formation_energy_eV_per_atom": -4.508, "structure_is_from": "the Materials Project"}, {"formula": "PbF2", "space_group": "Fm-3m", "share_of_atoms": 0.273, "formation_energy_eV_per_atom": -2.557, "structure_is_from": "the Materials Project"}], "energy_above_that_mixture_meV_per_atom": 22}, "structure": {"cell": {"a": 14.453, "b": 4.025, "c": 5.911, "beta": 112.4}, "sites": [["Pb", "2a", 0, 0, 0], ["La", "4i", 0.3281, 0, 0.3262], ["F", "4i", 0.0995, 0, 0.4555], ["F", "4i", 0.176, 0, 0.9542], ["F", "4i", 0.2927, 0, 0.688], ["F", "4i", 0.4735, 0, 0.229]], "relaxed_in": "r²SCAN", "before_relaxation": {"source": "a calculated one from the Materials Project", "space_group": "P1", "cell": {"a": 4.122, "b": 5.981, "c": 7.559, "alpha": 67.06, "beta": 74.18, "gamma": 89.6}, "sites": [["Pb", "1a", 0, 0, 0], ["La", "1a", 0.3817, 0.3387, 0.3142], ["La", "1a", 0.6934, 0.6739, 0.6457], ["F", "1a", 0.1548, 0.8167, 0.7283], ["F", "1a", 0.2234, 0.4262, 0.6188], ["F", "1a", 0.4278, 0.9393, 0.3249], ["F", "1a", 0.5288, 0.7062, 0.0066], ["F", "1a", 0.575, 0.2719, 0.9062], ["F", "1a", 0.7744, 0.1146, 0.5257], ["F", "1a", 0.8835, 0.6103, 0.3362], ["F", "1a", 0.9735, 0.3236, 0.1341]]}}, "notes_on_the_results": {"notes": ["DFT reaches this structure both by itself and after a learned potential has taken the relaxation's first steps. No distortion of lower symmetry was looked for, except any that an order of spins or orbitals brings, so the crystal may be unstable against one.", "The crystal's relaxation began in space group P1 with 11 atoms in the primitive cell, and ended within 0.03 Å of the higher symmetry of space group C2/m.", "Through its 8 F, Pb shares edges with 2 Pb and 4 La, and corners with 6 La. Through its 9 F, La shares faces with 2 La, edges with 2 Pb and 4 La, and corners with 3 Pb.", "No moments survive from a start with parallel spins.", "The band gap is indirect, from the zone-boundary point k = (0.5, 0.5, 0) to the zone-boundary point k = (1, 0, 0). The least direct gap lies at the zone-boundary point k = (0.5, 0.5, 0). Here k is in the reciprocal axes of the conventional cell."]}, "run_times": {"relaxation_and_ground_state": ["The learned potential PET-MAD, first guess at the structure, which DFT may not use (11 atoms): 17 s on 4 vCPUs (AMD EPYC).", "r²SCAN single point, 3 runs (11 atoms): from 8 s (48 k-points) to 19 s (60 k-points, spin-polarised) on 4 vCPUs (Intel Xeon), summing to 38 s.", "r²SCAN relaxation, 3 runs (11 atoms): from 10 s (45 k-points, 4 steps) to 28 s (60 k-points, 8 steps) on 4 vCPUs, summing to 50 s.", "r²SCAN relaxation (11 atoms, 45 k-points, 6 steps): 6 s on 16 vCPUs (AMD EPYC).", "r²SCAN single point with band energies, 2 runs (11 atoms, 64 k-points): 10 s (bands at 28 k-points) and 11 s (bands at 112 k-points) on 4 vCPUs.", "r²SCAN+SOC single point with band energies, 2 runs (11 atoms, 48 k-points): 19 s (with a search for the band edges over many further k-points) and 25 s (bands at 12 k-points) on 4 vCPUs (Intel Xeon).", "Together these used 13 vCPU-minutes."]}}